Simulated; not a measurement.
{"formula": "TaON", "space_group": "C2/m", "property": "surface energy and band edges", "of": {"face": "(1 1 0)", "termination": "O, with N at 0.39 Å beneath it as cut"}, "method": {"name": "r²SCAN on a slab, with HSE06 for the band edges that are marked so", "program": "dft", "known_error": "In our tests on ten faces, ionisation energies were on average 0.4 eV off in HSE06 and 0.8 in r²SCAN, and up to 1.1 and 1.7 too low (MgO), and seven faces' affinities 0.3 and 0.4 eV off on average, and up to 0.9 and 1.2; the surface energy is untested."}, "notes": ["The band edges are the crystal's own, and leave out the face's states in the gap.", "The cut breaks 4.6 Ta–N (2.04 Å) and 4.6 Ta–O (1.97 Å) bonds per nm², for the two new faces together.", "The slab is bare and stoichiometric. A learned potential (PET-OMat) chose its cut and starting positions, from which r²SCAN relaxed it, with its middle held. A reconstruction may have been missed.", "The values leave out spin–orbit coupling.", "The remaining notes are on the crystal's structure and ground state.", "A real form can lie above another if it is made at high pressure or temperature. DFT can also misrank two forms, as r²SCAN puts rutile above anatase, and hcp Co above bcc.", "The gap in r²SCAN is typically 20 to 30% too narrow, by our tests."], "values": {"surface_energy_J_per_m2": 1.07, "ionisation_energy_eV": 6.8, "electron_affinity_eV": 4.16, "ionisation_energy_hse06_eV": 7.34, "electron_affinity_hse06_eV": 3.94, "gap_at_face_eV": 2.41, "filled_surface_states_above_valence_top_eV": 0.23, "tensile_surface_stress_averaged_over_directions_N_per_m": 3.0, "outer_atoms_move_out_from_slab_middle_A": {"O": -0.05}}, "structure": {"cell": {"a": 13.063, "b": 3.857, "c": 6.722, "beta": 107.68}, "sites": [["Ta", "4i", 0.1023, 0, 0.2078], ["Ta", "4i", 0.1885, 0, 0.8049], ["O", "4i", 0.1403, 0, 0.5065], ["O", "4i", 0.3649, 0, 0.7892], ["N", "4i", 0.0543, 0, 0.863], ["N", "4i", 0.2586, 0, 0.1476]], "relaxed_in": "r²SCAN", "starting_structure": "a measured one from the Crystallography Open Database", "slab": {"atoms": 60, "thickness_A": 18.4, "surface_cell": {"a": 6.72, "b": 6.81, "gamma": 106.9}}}, "ground_state": {"method": "r²SCAN", "program": "dft", "energy_above_hull_meV_per_atom": 42, "magnetic_order": "none"}, "notes_on_the_results": {"notes": ["The remaining notes are on the crystal's structure and ground state.", "The crystal lies 42 meV per atom above another structure of this formula, a measured one (COD 1525454) in space group P2_1/c."]}, "run_times": {"this_property": ["The learned potential PET-OMat, first guess at the structure, which DFT may not use (12 atoms): 12 s on 4 vCPUs (Intel Xeon).", "The learned potential PET-OMat, screening and relaxations of candidate slabs, 3 runs (at most 128 atoms): from 72 s (1 face) to 11 min (15 faces) on 16 vCPUs (AMD EPYC), summing to 13 min.", "r²SCAN relaxation in a fixed cell, 6 runs (cell with vacuum): from 10 s (24 atoms, 15 k-points, 6 steps) to 61 s (72 atoms, 6 k-points, 7 steps) on 16 vCPUs, summing to 3.0 min.", "r²SCAN single point, 5 runs (cell with vacuum): from 10 s (36 atoms, 18 k-points) to 31 s (108 atoms, 6 k-points) on 16 vCPUs (AMD EPYC), summing to 94 s.", "r²SCAN single point, 7 runs: from 10 s (12 atoms, 63 k-points) to 43 s (72 atoms, 2 k-points, cell with vacuum) on 4 vCPUs (AMD EPYC), summing to 2.1 min.", "r²SCAN single point with band energies, 3 runs (cell with vacuum): from 15 s (36 atoms, 18 k-points, bands at 26 k-points) to 89 s (108 atoms, 6 k-points, bands at 17 k-points) on 16 vCPUs (AMD EPYC), summing to 2.4 min.", "r²SCAN single point with band energies, 2 runs (12 atoms, bands at 1 k-point): 7 s (72 k-points) and 7 s (48 k-points) on 4 vCPUs (AMD EPYC).", "HSE06 single point with band energies (12 atoms, 72 k-points, bands at 7 k-points): 20 s on 16 vCPUs (AMD EPYC).", "HSE06 single point, 3 runs (cell with vacuum): from 1.8 min (24 atoms, 8 k-points) to 9.0 min (72 atoms, 2 k-points) on 16 vCPUs (AMD EPYC), summing to 15 min.", "Together these used 9.7 vCPU-hours.", "These runs were for 3 cuts of its faces together."]}}